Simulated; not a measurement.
{"formula": "La2MgVO6", "space_group": "R-3", "property": "lattice thermal conductivity", "of": {"temperature_K": 300}, "method": {"name": "harmonic phonons by finite displacements in r²SCAN+U", "program": "Our DFT code for the forces and phonopy 4.13 for the interpolation, with our own scripts for the force constants and sums", "known_error": "In our tests of r²SCAN, 11 of 136 crystals with a measured structure had an imaginary mode, and in 7 crystals whose lowest mode was at 20i to 73i cm⁻¹, VASP's lay within 9 cm⁻¹ of it."}, "notes": ["Wavevectors q are in the reciprocal axes of the conventional cell.", "The remaining notes are on the crystal's structure and ground state.", "r²SCAN+U can choose the wrong magnetic order, or give one to a crystal that really has none.", "A U can give moments to a compound with one d electron that really has none, as it does the metal SrVO₃, and VO₂, whose ions really pair."], "caution": "Some of these results are doubtful; see the notes after them.", "structure": {"cell": {"a": 5.574, "c": 13.274}, "sites": [["La", "6c", 0, 0, 0.2503], ["Mg", "3a", 0, 0, 0], ["V", "3b", 0, 0, 0.5], ["O", "18f", 0.01, 0.4384, 0.2475]], "relaxed_in": "r²SCAN+U (U = 1 eV on V)", "starting_structure": "a calculated one from the Materials Project"}, "values": {"conductivity_W_per_m_K": null}, "ground_state": {"method": "r²SCAN+U", "program": "our DFT code", "energy_above_hull_meV_per_atom": 0, "magnetic_order": "ferromagnetic"}, "notes_on_the_results": {"notes": ["No conductivity was calculated, since the Boltzmann equation needs every phonon to be real.", "There are imaginary modes at 4 of the 4 wavevectors that were calculated. The lowest calculated mode is 476i cm⁻¹ at q = (0, 1/2, 1). It has 100% of its kinetic energy on O. O moves furthest. So the crystal, as calculated, would distort at 0 K.", "In a magnet with a gap, an imaginary mode of over half the spectrum's highest frequency may mean that the electrons' calculated state is itself unstable, or nearly so, to another order of charges or orbitals. Its size may then be far off, and it needn't show that the real crystal distorts."]}, "run_times": {"this_property": ["Our DFT code, r²SCAN+U single point (10 atoms, 6×6×6 k-mesh, spin-polarised): 21 s on 4 vCPUs (AMD EPYC).", "Our DFT code, r²SCAN+U single point, 50 runs (spin-polarised): from 26 s (10 atoms, 6×6×6 k-mesh) to 1.7 min (20 atoms, 108 k-points) on 16 vCPUs (AMD EPYC), summing to 45 min.", "Our DFT code, PBEsol+U single point, 5 runs (10 atoms, spin-polarised): from 5 s (50 k-points, light settings) to 16 s (7×7×7 k-mesh) on 4 vCPUs (AMD EPYC), summing to 44 s.", "Our DFT code, PBEsol+U search for the lowest filling of the orbitals, 2 runs (10 atoms, 3×3×3 k-mesh, spin-polarised, light settings): 4 to 53 s each on 4 vCPUs (AMD EPYC).", "Our DFT code, PBEsol+U relaxation (10 atoms, 80 k-points, spin-polarised, 6 steps): 18 s on 4 vCPUs (AMD EPYC).", "Our DFT code, PBEsol+U single point with band energies (10 atoms, 7×7×7 k-mesh, bands at 92 k-points, spin-polarised): 9 s on 16 vCPUs (AMD EPYC).", "Our DFT code, PBEsol+U single point with band energies (10 atoms, 7×7×7 k-mesh, bands at 56 k-points, spin-polarised): 21 s on 4 vCPUs (Intel Xeon).", "Our DFT code, PBEsol+U DFPT permittivity and Born charges with their ground state (10 atoms, 6×6×6 k-mesh, further k-points of its own for the field's response, spin-polarised): 42 s on 16 vCPUs (AMD EPYC).", "phonopy, phonon spectrum and thermal properties from given force constants (10 atoms): 3 s on 4 vCPUs (AMD EPYC).", "phonopy, phonon density of states from given force constants (10 atoms): 2 s on 4 vCPUs (AMD EPYC).", "Together these used 12 vCPU-hours."]}}